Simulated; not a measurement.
{"formula": "Cd4Al6O12Te", "space_group": "I-43m", "property": "band gap's change with temperature", "method": {"name": "the non-adiabatic theory of Allen, Heine and Cardona, with r²SCAN's electrons and harmonic phonons from displaced atoms in a supercell, and a learned potential's thermal expansion", "program": "VASP 6.6.1, with our DFT code for the Born charges, the electronic permittivity and the expansion's effect on the gap; UPET 0.3.1 for the learned potentials; phonopy 4.13.0 to test the phonons; and our own scripts for the force constants, the longest polar waves, Fröhlich's estimate and the expansion", "known_error": "In our tests on tetrahedral group IV, III–V and II–VI semiconductors, 12 slopes near 300 K were typically 12% off measurement, mostly too gentle, and 15 zero-point shifts 40% off (most against the values in Miglio et al., arXiv:2011.12765), mostly too large in size, but other crystals may err far more: in LiH the method missed nearly all of the gap's measured fall from 0 to 300 K."}, "notes": ["Each shift, and each change of the cell, is from the static crystal, whose atoms are at rest. A band edge's shift is positive upward in energy. The edges' wave vectors are the ground state's, and a real or warm crystal may order its valleys otherwise. Excitons, spin–orbit coupling and the phonons' anharmonicity are left out.", "The thermal expansion is by the quasi-harmonic approximation to first order, in the learned potential PET-OMAD, on a structure that the potential relaxed and DFT didn't. Its strains are put on the cell that is given, and DFT gives their effect on the gap.", "Such potentials' expansions are typically 10 to 20% off measurement, and sometimes far more.", "The phonons were calculated in one supercell, of 46 atoms and with one wave vector for its electrons, and interpolated to a mesh of 12×12×12, with a correction for longer polar waves.", "A broadening of the levels by 20 meV leaves the polar phonons' part of the slope unsure by about 20%, and usually too steep.", "The interpolation has the atoms' dipoles but not their quadrupoles, which overstates the piezoelectric coupling to sound, and can steepen the gap's fall by a few hundredths of a meV/K.", "With Te, spin–orbit coupling can change an edge and its shift.", "Fröhlich's binding, αħω, is what the field of the polar phonons alone would give a carrier at its band edge, and is only for comparison. Its mass is the square of the mean of √m over directions and over the edge's bands, a polar phonon's energy from the edge.", "A band edge's k is in the reciprocal vectors of the cell that is given.", "The gap at 300 K is the ground state's gap without spin–orbit coupling plus the shift, so it has that gap's error.", "The remaining notes are on the crystal's structure and ground state.", "The gap in r²SCAN is typically 20 to 30% too narrow, by our tests.", "With spin–orbit coupling a gap in r²SCAN is usually too narrow, so it needn't be nearer the real one than the gap without."], "caution": "Some of these results are doubtful; see the notes after them.", "structure": {"cell": {"a": 8.977}, "sites": [["Cd", "8c", 0.1799, 0.1799, 0.1799], ["Al", "12d", 0.25, 0.5, 0], ["O", "24g", 0.1436, 0.1436, 0.4207], ["Te", "2a", 0, 0, 0]], "relaxed_in": "r²SCAN", "starting_structure": "a calculated one from the Materials Project"}, "values": {"slope_at_300_K_meV_per_K": -1.01, "zero_point_shift_meV": -494, "shift_at_300_K_meV": -686, "change_from_0_to_300_K_meV": -192, "band_gap_at_300_K_in_r²SCAN_eV": 2.44, "by_vibrations_at_a_fixed_lattice": {"slope_at_300_K_meV_per_K": -1.0, "zero_point_shift_meV": -460, "shift_at_300_K_meV": -655}, "by_thermal_expansion": {"slope_at_300_K_meV_per_K": -0.02, "zero_point_shift_meV": -33, "shift_at_300_K_meV": -31}, "valence_edge_at_a_fixed_lattice": {"at": "a point near k = (0.5, 0.5, 0.33)", "slope_at_300_K_meV_per_K": 0.73, "zero_point_shift_meV": 346, "shift_at_300_K_meV": 488}, "conduction_edge_at_a_fixed_lattice": {"at": "Γ", "slope_at_300_K_meV_per_K": -0.27, "zero_point_shift_meV": -115, "shift_at_300_K_meV": -167}, "frohlich_coupling": {"hole": 11, "electron": 1.7}, "frohlich_binding_meV": {"hole": 555, "electron": 84}, "frohlich_mass_m_e": {"hole": 15, "electron": 0.35}, "mean_electronic_permittivity": 3.3, "mean_static_permittivity": 7.0, "mean_polar_phonon_meV": 49, "mean_phonon_meV": 50, "rms_displacement_along_one_axis_pm": {"O": {"0 K": 5.8, "300 K": 9.5}, "Al": {"0 K": 4.4, "300 K": 7.4}, "Cd": {"0 K": 4.0, "300 K": 9.6}, "Te": {"0 K": 4.0, "300 K": 10.2}}, "volume_change_in_a_learned_potential_percent": {"0 K": 0.62, "300 K": 0.58}}, "ground_state": {"method": "r²SCAN", "program": "our DFT code", "energy_above_hull_meV_per_atom": 0, "band_gap_eV": 3.13, "band_gap_with_spin_orbit_eV": 3.01, "magnetic_order": "none"}, "notes_on_the_results": {"notes": ["A second learned potential, PET-MAD, gives its own expansion, likewise of a structure that it relaxed, which moves the gap by −33 meV at 0 K and −33 meV at 300 K, with a slope of −0.022 meV/K.", "Halving that mesh moves the shifts at 0 and 300 K by 21 and 8 meV, and the slope by 0.04 meV/K.", "A hole couples so strongly that it may well trap itself, which this theory leaves out.", "In VASP's runs for the vibrations, the gap between the wave vectors of the ground state's edges is 3.12 eV before any shift."]}, "run_times": {"this_property": ["Our DFT code, r²SCAN single point, 8 runs (23 atoms): from 12 s (3×3×3 k-mesh) to 22 s (5×5×5 k-mesh) on 4 vCPUs, summing to 2.4 min.", "Our DFT code, r²SCAN DFPT permittivity and Born charges with their ground state (23 atoms, 3×3×3 k-mesh, further k-points of its own for the field's response): 18 s on 16 vCPUs (AMD EPYC).", "The learned potential PET-OMAD, relaxation, and quasi-harmonic phonons in supercells (23-atom unit cell): 84 s on 4 vCPUs (Intel Xeon).", "Our DFT code, r²SCAN single point with band energies, 8 runs (23 atoms, 3×3×3 k-mesh): from 9 s (bands at 1 k-point) to 26 s (bands at 10 k-points) on 4 vCPUs, summing to 2.7 min.", "The learned potential PET-MAD, relaxation, and quasi-harmonic phonons in supercells (23-atom unit cell): 3.7 min on 4 vCPUs (AMD EPYC)."]}}